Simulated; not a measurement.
{"formula": "Mg2SnS4", "space_group": "Pnma", "property": "point defect", "of": {"defect": "Cr on Sn's site"}, "method": {"name": "r²SCAN supercell at one k-point, searched from several starting structures in PBEsol, corrected for its size, and set against HSE06's band edges", "program": "VASP 6.6.1, with our DFT code for the band edges and the permittivity, and pydefect 0.10.1 for the correction", "known_error": "Twenty-nine levels of Ti to Cu, nearly all in tetrahedral semiconductors, were 0.2 eV from measured ones on average, but both in gaps of over 3.5 eV were 0.8 too high; formation energies were 0.5 eV off for Schottky and Frenkel pairs, nearly all in halides, and a like calculation of neutral oxygen vacancies was 0.8 eV off."}, "notes": ["Charges from +2 to −4 were calculated, in a supercell of 56 atoms whose images lie 9.8 Å apart. There, at one mean-value k-point, away from Γ, VASP relaxed 39 defect structures with PBEsol, and then, with r²SCAN, the best at each charge that the defect held. A relaxation stops, often at its first step in the second functional, once it is predicted to gain under 4 meV more in the first or 8 meV in the second, and that gain is counted. One that runs out of steps may have up to 50 meV left. The size correction (after Kumagai and Oba) uses a static permittivity of 9.5 to 10.8 by axis.", "The remaining notes are on the crystal's structure and ground state.", "The gap in r²SCAN is typically 20 to 30% too narrow, by our tests."], "values": {"host_band_gap_eV": 3.24, "stable_charges": [2, 1, 0, -1, -2, -4], "transition_levels": [{"charges": "+2/+1", "above_valence_band_eV": 0.49, "below_conduction_band_eV": 2.76}, {"charges": "+1/0", "above_valence_band_eV": 0.69, "below_conduction_band_eV": 2.55}, {"charges": "0/-1", "above_valence_band_eV": 2.01, "below_conduction_band_eV": 1.23}, {"charges": "-1/-2", "above_valence_band_eV": 3.13, "below_conduction_band_eV": 0.11}, {"charges": "-2/-4", "above_valence_band_eV": 3.14, "below_conduction_band_eV": 0.11}], "formation_energy_with_fermi_level_at_valence_band_top_eV": {"+2": 0.1, "+1": 0.59, "0": 1.28, "-1": 3.29, "-2": 6.42, "-3": 9.67, "-4": 12.69}, "formation_energy_with_fermi_level_in_mid_gap_eV": 1.28, "growth_for_these_energies": {"favours_the_defect": "most", "chemical_potentials_from_elements_at_0_K_eV": {"Cr": -2.69, "Sn": -1.48}, "in_equilibrium_with": ["the phases into which the crystal would decompose, in its place", "elemental S", "solid MgS from the Materials Project", "solid SnS₂ from the Materials Project", "solid MgCr₂S₄ from the Materials Project"]}, "unpaired_electrons": {"+2": 0, "+1": 1, "0": 2, "-1": 3, "-2": 4, "-4": 4}, "capture_of_a_carrier": {"charge_before": -1, "captures": "hole", "zero_phonon_line_eV": 2.01, "relaxation_energy_eV": 0.58, "mean_phonon_energy_meV": 36, "huang_rhys_factor": 16.2, "classical_barrier_to_nonradiative_capture_eV": 0.88, "emission_peak_if_radiative_eV": 1.43, "emission_width_at_300_K_eV": 0.44}}, "structure": {"cell": {"a": 13.011, "b": 7.541, "c": 6.242}, "sites": [["Mg", "4a", 0, 0, 0], ["Mg", "4c", 0.2306, 0.25, 0.4987], ["Sn", "4c", 0.41, 0.25, 0.9247], ["S", "4c", 0.0752, 0.25, 0.7511], ["S", "4c", 0.4078, 0.25, 0.3036], ["S", "8d", 0.1683, 0.5041, 0.2428]], "relaxed_in": "r²SCAN", "starting_structure": "a calculated one from the Materials Project"}, "ground_state": {"method": "r²SCAN", "program": "our DFT code", "energy_above_hull_meV_per_atom": 10, "magnetic_order": "none"}, "notes_on_the_results": {"notes": ["Aligned by the mean electrostatic potential, HSE06's valence-band top lies 0.42 eV below r²SCAN's, and its conduction-band bottom 0.14 eV above r²SCAN's, whose gap is 2.69 eV with the supercell's settings. These values leave out spin–orbit coupling, which hardly changes the ground state's gap. Unless it is said below, a deep level stays put while those edges move, so its depth changes by that edge's shift.", "The level (−2/−4) takes more than one electron at once (negative U), and there the charge −3 lies 0.12 eV higher.", "At a charge of +2, it has 4 S at 2.03 to 2.12 Å, where Sn had 4 S at 2.37 to 2.41 Å, and lies 0.3 Å off the site. At a charge of +1, with one unpaired electron and 81% of the atoms' spin on one Cr, it has 4 S at 2.13 to 2.16 Å, where Sn had 4 S at 2.37 to 2.41 Å. At a charge of 0, with two unpaired electrons and 90% of the atoms' spin on one Cr, it has 4 S at 2.21 Å, where Sn had 4 S at 2.37 to 2.41 Å. At a charge of −1, with three unpaired electrons and 95% of the atoms' spin on one Cr, it has 4 S at 2.30 Å, where Sn had 4 S at 2.37 to 2.41 Å. At a charge of −2, with four unpaired electrons and 96% of the atoms' spin on one Cr, it has 4 S at 2.35 to 2.40 Å, where Sn had 4 S at 2.37 to 2.41 Å.", "These energies put the crystal 10 meV per atom above its competing phases of other formulas, which is within the functional's error, so it is taken as level with them, which narrows the chemical potentials' range or fixes them.", "At a charge of −1 the defect can capture a hole from the valence-band top, which frees 2.01 eV. The atoms then move, by 2.0 amu^½ Å in mass-weighted distance, and give 0.58 eV to phonons, so the emission peaks at 1.43 eV. Of that relaxation, 0.17 eV is the correction for the cell's size, mostly for the ions' polarisation beyond it. The motion and its forces are only those within the cell. By the forces that set off that motion, the phonons' mean energy is 36 meV, and so the Huang–Rhys factor is 16. That makes the band 0.34 eV wide at half its height in the cold, and 0.44 eV at 300 K. The two states' parabolas cross 0.88 eV up, which is the classical barrier to capture without light. Any error in HSE06's gap passes into these energies. Stiff modes rule the phonons' mean energy, so the Huang–Rhys factor is a lower bound. This isn't the light of a transition within Cr's own d or f shells, which wasn't calculated. In our tests in GaN, this method's emission peaks were 0.15 to 0.9 eV too low.", "Where Cr has a partly filled d or f shell, its levels are less sure, since r²SCAN misplaces such a shell. That near the conduction-band bottom, and at so high a charge, (−1/−2) and (−2/−4) may not lie in the gap at all, given the error of the correction for the cell's size.", "With the Fermi level less than 0.07 eV below the conduction-band bottom its energy is below zero, so it would form until it had pushed the Fermi level back.", "The size correction reaches 1.7 eV, so the energy at a charge of −4 is less sure. The level (−1/−2) lies inside r²SCAN's own conduction band, and would leave the gap if it moved with that edge to HSE06's. The level (−2/−4) lies inside r²SCAN's own conduction band, and would leave the gap if it moved with that edge to HSE06's. By this method, the last electron at a charge of −2 and −4 is bound hardly more deeply, if at all, than one that traps itself in the perfect crystal, which gains 0.33 eV with its self-interaction avoided. So it may belong or pass to the host, and those charges may not be stable. The charge +1 is stable by only 0.10 eV, which is within this method's error, so it may not be stable at all. Its structure at a charge of −4 isn't described here, and may differ by bonds that are broken or made. Only the nearest neighbours are listed, so longer bonds may be left out. HSE06 often makes so wide a gap too narrow, by a few tenths of an eV or, in the widest, by over 2 eV, so levels may lie further from one edge or both than is given, and one just inside the true gap may be missed. The edges' error also passes into the formation energies of charged states, and of those with a shallow or localised carrier."]}, "run_times": {"this_property": ["Our DFT code, r²SCAN single point (28 atoms, 18 k-points): 11 s on 4 vCPUs (AMD EPYC).", "Our DFT code, HSE06 single point (28 atoms, 18 k-points): 98 s on 32 vCPUs (Intel Xeon).", "Our DFT code, r²SCAN single point with band energies (28 atoms, 32 k-points, bands at 4 k-points): 16 s on 4 vCPUs (AMD EPYC).", "Our DFT code, r²SCAN DFPT Γ-point phonons, permittivity and Born charges with their ground state (28 atoms, 24 k-points, further k-points of its own for the field's response): 2.8 min on 16 vCPUs (AMD EPYC).", "pydefect, finite-size charge corrections, 40 runs: 2 to 5 s each on 4 vCPUs, summing to 1.9 min.", "Its runs, timed or not, include those on the perfect crystal, and any on an element, but not those behind its hull of competing phases."]}}